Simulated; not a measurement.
{"formula": "Th8HfS17", "space_group": "C2/m", "property": "electric field gradients and quadrupole couplings", "method": {"name": "r²SCAN", "program": "dft", "known_error": "In our tests on 74 crystals, none a known magnet or with a U, 83 quadrupole couplings lay typically 10% from the measured ones, but small ones can be far off, and in four salts with nearly degenerate d orbitals Fe's Mössbauer splittings were mostly 1.6 to 3 times too large."}, "notes": ["The gradients are for atoms at rest. Vzz is the tensor's principal value of largest size. A coupling is the size of eQVzz/h, for the isotope's tabulated quadrupole moment Q (Stone, IAEA, INDC(NDS)-0833, 2021). A site's number counts its element's sites in the structure's order.", "Spin–orbit coupling is left out, which can move the gradients at and beside Th and Hf. In our tests it moved some heavy elements' by next to nothing, and Bi's in Bi₂Se₃ by over half.", "We haven't compared a gradient at Th1, Th2 and Th3 with measurement, so the known error doesn't cover it.", "The gradients are those of the magnetic state, whose order, uneven filling of the orbitals or slight distortion can give a site a gradient or an asymmetry that the structure's symmetry forbids. Where it makes a site's atoms differ, the largest is given. An NQR line leaves out the hyperfine field of that order, which would split it.", "The remaining notes are on the crystal's structure and ground state.", "r²SCAN can give a metal moments that are too large, or that the real one lacks, and can choose the wrong order."], "caution": "Some of these results are doubtful; see the notes after them.", "structure": {"cell": {"a": 13.616, "b": 8.772, "c": 10.77, "beta": 101.03}, "sites": [["Th", "4i", 0.2064, 0, 0.4578], ["Th", "4i", 0.3176, 0, 0.9806], ["Th", "8j", 0.0565, 0.2447, 0.7055], ["Hf", "2a", 0, 0, 0], ["S", "2c", 0, 0, 0.5], ["S", "4i", 0.0613, 0, 0.2317], ["S", "4i", 0.2062, 0, 0.7232], ["S", "4i", 0.306, 0, 0.2464], ["S", "4i", 0.4797, 0, 0.8348], ["S", "8j", 0.1267, 0.3024, 0.4703], ["S", "8j", 0.1337, 0.1924, 0.972]], "relaxed_in": "r²SCAN", "starting_structure": "a guess, made by putting other elements into another crystal's structure, and relaxing or resizing it with learned potentials"}, "values": {"sites": {"Th1": {"Vzz_1e21_V_per_m2": -11.1, "asymmetry": 0.14, "isotope": "229Th", "quadrupole_coupling_size_MHz": 836, "highest_NQR_line_MHz": 250}, "Th2": {"Vzz_1e21_V_per_m2": -6.89, "asymmetry": 0.77, "isotope": "229Th", "quadrupole_coupling_size_MHz": 518, "highest_NQR_line_MHz": 142}, "Th3": {"Vzz_1e21_V_per_m2": -9.88, "asymmetry": 0.97, "isotope": "229Th", "quadrupole_coupling_size_MHz": 743, "highest_NQR_line_MHz": 198}, "Hf": {"Vzz_1e21_V_per_m2": -14.2, "asymmetry": 0.09, "isotope": "177Hf", "quadrupole_coupling_size_MHz": 1154, "highest_NQR_line_MHz": 247}, "S1": {"Vzz_1e21_V_per_m2": 0.95, "asymmetry": 0.34, "Vzz_axis": "at 69° to its shortest bond (to Th)", "isotope": "33S", "quadrupole_coupling_size_MHz": 1.6, "highest_NQR_line_MHz": 0.815}, "S2": {"Vzz_1e21_V_per_m2": -2.03, "asymmetry": 0.25, "Vzz_axis": "at 42° to its shortest bond (to Hf)", "isotope": "33S", "quadrupole_coupling_size_MHz": 3.41, "highest_NQR_line_MHz": 1.72}, "S3": {"Vzz_1e21_V_per_m2": 1.58, "asymmetry": 0.58, "Vzz_axis": "along b", "isotope": "33S", "quadrupole_coupling_size_MHz": 2.65, "highest_NQR_line_MHz": 1.4}, "S4": {"Vzz_1e21_V_per_m2": -2.21, "asymmetry": 0.53, "Vzz_axis": "at 60° to its shortest bond (to Th)", "isotope": "33S", "quadrupole_coupling_size_MHz": 3.7, "highest_NQR_line_MHz": 1.94}, "S5": {"Vzz_1e21_V_per_m2": 0.36, "asymmetry": 0.71, "Vzz_axis": "along its bonds to S and Th", "isotope": "33S", "quadrupole_coupling_size_MHz": 0.607, "highest_NQR_line_MHz": 0.328}, "S6": {"Vzz_1e21_V_per_m2": -1.54, "asymmetry": 0.88, "Vzz_axis": "at 35° to its shortest bond (to Th)", "isotope": "33S", "quadrupole_coupling_size_MHz": 2.58, "highest_NQR_line_MHz": 1.45}, "S7": {"Vzz_1e21_V_per_m2": -1.0, "asymmetry": 0.9, "Vzz_axis": "at 80° to its shortest bond (to Hf)", "isotope": "33S", "quadrupole_coupling_size_MHz": 1.67, "highest_NQR_line_MHz": 0.943}}}, "ground_state": {"method": "r²SCAN", "program": "dft", "energy_above_hull_meV_per_atom": 23, "magnetic_order": "ferromagnetic", "kind_of_order_is_decided_in_this_method": false}, "notes_on_the_results": {"notes": ["By Löwdin's projections, S2's p orbital along the axis of Vzz holds 1.55 electrons, and the two across it 1.52 each on average; S3's p orbital along the axis of Vzz holds 1.56 electrons, and the two across it 1.56 each on average; S4's p orbital along the axis of Vzz holds 1.58 electrons, and the two across it 1.54 each on average. These counts move charge from anions to cations, so they compare only between sites with like neighbours, and to about 0.03 electron. In our tests an imbalance of under 0.2 electron followed the gradient poorly.", "At Th1, Th2, Th3 and Hf, a coarser mesh of k-points may change the gradient by up to a quarter, or by 0.04 × 10²¹ V/m² where it is small.", "Where the asymmetry is near 1, Vzz's sign and axis say little.", "The remaining notes are on the crystal's structure and ground state.", "The magnetic order is undecided, since the lowest states are too close to rank with confidence.", "The ground state's Fermi level lies about 0.3 eV above a gap of about 1.8 eV, with 2 electrons between them for every 26 atoms."]}, "run_times": {"this_property": ["r²SCAN single point with electric field gradients, 2 runs (26 atoms, spin-polarised): 31 s (84 k-points) and 3.3 min (180 k-points) on 16 vCPUs.", "r²SCAN single point (26 atoms, 144 k-points, spin-polarised): 3.4 min on 16 vCPUs (Intel Xeon).", "Together these used 1.9 vCPU-hours."]}}